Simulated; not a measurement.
{"formula": "Ag2(NO3)Br", "space_group": "Pnma", "property": "infrared spectrum", "method": {"name": "r²SCAN, from the harmonic vibrations at Γ and the Born charges", "program": "dft", "known_error": "In our tests of r²SCAN on 200 measured infrared and Raman lines of 41 crystals, half of the frequencies were within 1.6% and nine in ten within 7%, soft ones worst, but no intensity was compared with a measurement."}, "notes": ["By symmetry, the optical modes are 13Ag + 8B1g + 13B2g + 8B3g, seen in Raman spectra alone; 12B1u + 7B2u + 12B3u, seen in infrared spectra alone; and 8Au, seen in neither.", "Only a few kinds of bond are examined in naming a mode's motion, so it may also stretch others.", "The lines are at their harmonic, transverse frequencies, and a negative one is imaginary. Stability away from Γ wasn't calculated. Intensities are areas, averaged over directions and for a mole of the formula as it's written. A relative one has the largest as 100, and is null where symmetry forbids the line. Brackets give the direction of the field that is absorbed. Only the main shares of the kinetic energy are given.", "The remaining notes are on the crystal's structure and ground state.", "r²SCAN puts Cu's and Ag's filled d levels too high, so such a compound's gap is typically 0.8 to 1.5 eV too narrow, and can close."], "caution": "Some of these results are doubtful; see the notes after them.", "values": {"infrared_active_lines": 31, "strongest_line_cm-1": null, "as_calculated_for_the_unstable_structure": {"strongest_line_cm-1": 1298, "its_intensity_km_per_mol": 1446, "total_intensity_km_per_mol": 2751, "highest_polar_longitudinal_frequency_cm-1": 1407, "lines": [{"frequency_cm-1": -64, "symmetry": "B1g", "relative_intensity": null, "raman_active": true, "kinetic_energy": "O 92%", "motion": "turns NO₃ groups"}, {"frequency_cm-1": -61, "symmetry": "B2u (∥ b)", "relative_intensity": 0, "raman_active": false, "kinetic_energy": "O 87%", "motion": "turns NO₃ groups"}, {"frequency_cm-1": -55, "symmetry": "B3g", "relative_intensity": null, "raman_active": true, "kinetic_energy": "O 87%", "motion": "turns NO₃ groups"}, {"frequency_cm-1": -52, "symmetry": "Au", "relative_intensity": null, "raman_active": false, "kinetic_energy": "O 79%", "motion": "turns NO₃ groups"}, {"frequency_cm-1": 27, "symmetry": "Au", "relative_intensity": null, "raman_active": false, "kinetic_energy": "Ag 56%, Br 40%"}, {"frequency_cm-1": 30, "symmetry": "B1g", "relative_intensity": null, "raman_active": true, "kinetic_energy": "Ag 79%, O 16%"}, {"frequency_cm-1": 31, "symmetry": "B2g", "relative_intensity": null, "raman_active": true, "kinetic_energy": "Ag 79%, Br 15%"}, {"frequency_cm-1": 31, "symmetry": "Ag", "relative_intensity": null, "raman_active": true, "kinetic_energy": "Ag 91%"}, {"frequency_cm-1": 35, "symmetry": "B1u (∥ c)", "relative_intensity": 0, "raman_active": false, "kinetic_energy": "Ag 66%, Br 19%"}, {"frequency_cm-1": 39, "symmetry": "B3u (∥ a)", "relative_intensity": 0, "raman_active": false, "kinetic_energy": "Ag 92%"}, {"frequency_cm-1": 39, "symmetry": "B2u (∥ b)", "relative_intensity": 0, "raman_active": false, "kinetic_energy": "Ag 77%, Br 17%"}, {"frequency_cm-1": 40, "symmetry": "B1u (∥ c)", "relative_intensity": 0, "raman_active": false, "kinetic_energy": "Ag 74%, Br 18%"}, {"frequency_cm-1": 42, "symmetry": "Ag", "relative_intensity": null, "raman_active": true, "kinetic_energy": "Ag 94%"}, {"frequency_cm-1": 43, "symmetry": "B2g", "relative_intensity": null, "raman_active": true, "kinetic_energy": "Ag 86%"}, {"frequency_cm-1": 47, "symmetry": "B3g", "relative_intensity": null, "raman_active": true, "kinetic_energy": "Ag 81%"}, {"frequency_cm-1": 49, "symmetry": "B1g", "relative_intensity": null, "raman_active": true, "kinetic_energy": "Ag 73%, Br 26%"}, {"frequency_cm-1": 50, "symmetry": "Ag", "relative_intensity": null, "raman_active": true, "kinetic_energy": "Br 46%, Ag 45%"}, {"frequency_cm-1": 51, "symmetry": "B3g", "relative_intensity": null, "raman_active": true, "kinetic_energy": "Ag 72%"}, {"frequency_cm-1": 52, "symmetry": "Au", "relative_intensity": null, "raman_active": false, "kinetic_energy": "Ag 79%"}, {"frequency_cm-1": 55, "symmetry": "B3u (∥ a)", "relative_intensity": 0, "raman_active": false, "kinetic_energy": "Ag 91%"}, {"frequency_cm-1": 61, "symmetry": "B2g", "relative_intensity": null, "raman_active": true, "kinetic_energy": "Ag 69%, Br 22%"}, {"frequency_cm-1": 66, "symmetry": "B1u (∥ c)", "relative_intensity": 0, "raman_active": false, "kinetic_energy": "Ag 65%, O 21%"}, {"frequency_cm-1": 70, "symmetry": "Ag", "relative_intensity": null, "raman_active": true, "kinetic_energy": "Ag 90%"}, {"frequency_cm-1": 70, "symmetry": "B3u (∥ a)", "relative_intensity": 0, "raman_active": false, "kinetic_energy": "Ag 59%, O 19%, Br 17%", "motion": "stretches Ag–Br"}, {"frequency_cm-1": 79, "symmetry": "B2g", "relative_intensity": null, "raman_active": true, "kinetic_energy": "Ag 74%"}, {"frequency_cm-1": 86, "symmetry": "B2g", "relative_intensity": null, "raman_active": true, "kinetic_energy": "Br 44%, Ag 31%, O 21%"}, {"frequency_cm-1": 86, "symmetry": "B3u (∥ a)", "relative_intensity": 0, "raman_active": false, "kinetic_energy": "O 57%, Ag 25%"}, {"frequency_cm-1": 87, "symmetry": "Ag", "relative_intensity": null, "raman_active": true, "kinetic_energy": "O 70%", "motion": "shifts NO₃ groups"}, {"frequency_cm-1": 91, "symmetry": "B1u (∥ c)", "relative_intensity": 1, "raman_active": false, "kinetic_energy": "O 42%, Ag 41%"}, {"frequency_cm-1": 98, "symmetry": "B2u (∥ b)", "relative_intensity": 4, "raman_active": false, "kinetic_energy": "Ag 43%, Br 42%", "motion": "stretches Ag–Br"}, {"frequency_cm-1": 99, "symmetry": "B3u (∥ a)", "relative_intensity": 2, "raman_active": false, "kinetic_energy": "Br 47%, O 29%, Ag 17%"}, {"frequency_cm-1": 99, "symmetry": "B1u (∥ c)", "relative_intensity": 1, "raman_active": false, "kinetic_energy": "Br 39%, Ag 37%, O 20%", "motion": "stretches Ag–Br"}, {"frequency_cm-1": 100, "symmetry": "Au", "relative_intensity": null, "raman_active": false, "kinetic_energy": "Br 42%, Ag 42%", "motion": "stretches Ag–Br"}, {"frequency_cm-1": 101, "symmetry": "B1g", "relative_intensity": null, "raman_active": true, "kinetic_energy": "Br 45%, Ag 31%, O 19%", "motion": "stretches Ag–Br"}, {"frequency_cm-1": 104, "symmetry": "B3g", "relative_intensity": null, "raman_active": true, "kinetic_energy": "Br 45%, Ag 26%, O 23%", "motion": "stretches Ag–Br"}, {"frequency_cm-1": 112, "symmetry": "B2g", "relative_intensity": null, "raman_active": true, "kinetic_energy": "O 64%, Br 19%"}, {"frequency_cm-1": 116, "symmetry": "Au", "relative_intensity": null, "raman_active": false, "kinetic_energy": "O 71%", "motion": "shifts NO₃ groups"}, {"frequency_cm-1": 117, "symmetry": "Ag", "relative_intensity": null, "raman_active": true, "kinetic_energy": "Ag 34%, O 33%, Br 25%", "motion": "stretches Ag–Br"}, {"frequency_cm-1": 121, "symmetry": "B1u (∥ c)", "relative_intensity": 0, "raman_active": false, "kinetic_energy": "O 60%, Br 19%"}, {"frequency_cm-1": 124, "symmetry": "B3g", "relative_intensity": null, "raman_active": true, "kinetic_energy": "O 56%, Br 22%"}, {"frequency_cm-1": 126, "symmetry": "B2u (∥ b)", "relative_intensity": 4, "raman_active": false, "kinetic_energy": "O 68%, Ag 17%", "motion": "shifts NO₃ groups"}, {"frequency_cm-1": 127, "symmetry": "Ag", "relative_intensity": null, "raman_active": true, "kinetic_energy": "Br 56%, O 39%", "motion": "stretches Ag–Br"}, {"frequency_cm-1": 129, "symmetry": "B3u (∥ a)", "relative_intensity": 3, "raman_active": false, "kinetic_energy": "O 36%, Br 35%, Ag 24%", "motion": "stretches Ag–Br"}, {"frequency_cm-1": 141, "symmetry": "B1g", "relative_intensity": null, "raman_active": true, "kinetic_energy": "O 51%, Br 24%, Ag 16%"}, {"frequency_cm-1": 148, "symmetry": "B2g", "relative_intensity": null, "raman_active": true, "kinetic_energy": "O 54%, Br 22%", "motion": "shifts NO₃ groups"}, {"frequency_cm-1": 153, "symmetry": "B3u (∥ a)", "relative_intensity": 0, "raman_active": false, "kinetic_energy": "Br 40%, O 33%, Ag 22%", "motion": "stretches Ag–Br"}, {"frequency_cm-1": 157, "symmetry": "Ag", "relative_intensity": null, "raman_active": true, "kinetic_energy": "Br 48%, Ag 30%, O 17%", "motion": "stretches Ag–Br"}, {"frequency_cm-1": 161, "symmetry": "B1u (∥ c)", "relative_intensity": 1, "raman_active": false, "kinetic_energy": "Br 49%, Ag 42%", "motion": "stretches Ag–Br"}, {"frequency_cm-1": 164, "symmetry": "B2g", "relative_intensity": null, "raman_active": true, "kinetic_energy": "O 46%, Br 25%, Ag 23%", "motion": "stretches Ag–Br"}, {"frequency_cm-1": 168, "symmetry": "Au", "relative_intensity": null, "raman_active": false, "kinetic_energy": "O 96%", "motion": "turns NO₃ groups"}, {"frequency_cm-1": 169, "symmetry": "B1g", "relative_intensity": null, "raman_active": true, "kinetic_energy": "O 99%", "motion": "turns NO₃ groups"}, {"frequency_cm-1": 170, "symmetry": "B3g", "relative_intensity": null, "raman_active": true, "kinetic_energy": "O 95%", "motion": "turns NO₃ groups"}, {"frequency_cm-1": 172, "symmetry": "B2u (∥ b)", "relative_intensity": 0, "raman_active": false, "kinetic_energy": "O 91%", "motion": "turns NO₃ groups"}, {"frequency_cm-1": 177, "symmetry": "B3u (∥ a)", "relative_intensity": 0, "raman_active": false, "kinetic_energy": "O 62%, Br 20%"}, {"frequency_cm-1": 180, "symmetry": "Ag", "relative_intensity": null, "raman_active": true, "kinetic_energy": "O 74%"}, {"frequency_cm-1": 182, "symmetry": "B1u (∥ c)", "relative_intensity": 0, "raman_active": false, "kinetic_energy": "O 71%, Br 18%"}, {"frequency_cm-1": 183, "symmetry": "B2g", "relative_intensity": null, "raman_active": true, "kinetic_energy": "O 40%, Br 36%, Ag 20%", "motion": "stretches Ag–Br"}, {"frequency_cm-1": 711, "symmetry": "B2u (∥ b)", "relative_intensity": 0, "raman_active": false, "kinetic_energy": "O 94%", "motion": "bends NO₃ groups"}, {"frequency_cm-1": 713, "symmetry": "B1g", "relative_intensity": null, "raman_active": true, "kinetic_energy": "O 94%", "motion": "bends NO₃ groups"}, {"frequency_cm-1": 713, "symmetry": "Au", "relative_intensity": null, "raman_active": false, "kinetic_energy": "O 94%", "motion": "bends NO₃ groups"}, {"frequency_cm-1": 714, "symmetry": "B2g", "relative_intensity": null, "raman_active": true, "kinetic_energy": "O 93%", "motion": "bends NO₃ groups"}, {"frequency_cm-1": 714, "symmetry": "B3g", "relative_intensity": null, "raman_active": true, "kinetic_energy": "O 94%", "motion": "bends NO₃ groups"}, {"frequency_cm-1": 714, "symmetry": "Ag", "relative_intensity": null, "raman_active": true, "kinetic_energy": "O 93%", "motion": "bends NO₃ groups"}, {"frequency_cm-1": 715, "symmetry": "B1u (∥ c)", "relative_intensity": 0, "raman_active": false, "kinetic_energy": "O 93%", "motion": "bends NO₃ groups"}, {"frequency_cm-1": 716, "symmetry": "B3u (∥ a)", "relative_intensity": 0, "raman_active": false, "kinetic_energy": "O 93%", "motion": "bends NO₃ groups"}, {"frequency_cm-1": 794, "symmetry": "B2g", "relative_intensity": null, "raman_active": true, "kinetic_energy": "N 77%, O 23%", "motion": "bends NO₃ groups"}, {"frequency_cm-1": 794, "symmetry": "B1u (∥ c)", "relative_intensity": 0, "raman_active": false, "kinetic_energy": "N 77%, O 23%", "motion": "bends NO₃ groups"}, {"frequency_cm-1": 794, "symmetry": "Ag", "relative_intensity": null, "raman_active": true, "kinetic_energy": "N 77%, O 23%", "motion": "bends NO₃ groups"}, {"frequency_cm-1": 794, "symmetry": "B3u (∥ a)", "relative_intensity": 0, "raman_active": false, "kinetic_energy": "N 77%, O 23%", "motion": "bends NO₃ groups"}, {"frequency_cm-1": 1062, "symmetry": "B1u (∥ c)", "relative_intensity": 0, "raman_active": false, "kinetic_energy": "O 100%", "motion": "stretches N–O symmetrically"}, {"frequency_cm-1": 1062, "symmetry": "B3u (∥ a)", "relative_intensity": 0, "raman_active": false, "kinetic_energy": "O 100%", "motion": "stretches N–O symmetrically"}, {"frequency_cm-1": 1062, "symmetry": "B2g", "relative_intensity": null, "raman_active": true, "kinetic_energy": "O 100%", "motion": "stretches N–O symmetrically"}, {"frequency_cm-1": 1063, "symmetry": "Ag", "relative_intensity": null, "raman_active": true, "kinetic_energy": "O 100%", "motion": "stretches N–O symmetrically"}, {"frequency_cm-1": 1298, "symmetry": "B2u (∥ b)", "relative_intensity": 100, "raman_active": false, "kinetic_energy": "N 72%, O 28%", "motion": "stretches N–O antisymmetrically"}, {"frequency_cm-1": 1304, "symmetry": "Au", "relative_intensity": null, "raman_active": false, "kinetic_energy": "N 73%, O 27%", "motion": "stretches N–O antisymmetrically"}, {"frequency_cm-1": 1313, "symmetry": "B1g", "relative_intensity": null, "raman_active": true, "kinetic_energy": "N 72%, O 28%", "motion": "stretches N–O antisymmetrically"}, {"frequency_cm-1": 1320, "symmetry": "B3g", "relative_intensity": null, "raman_active": true, "kinetic_energy": "N 73%, O 27%", "motion": "stretches N–O antisymmetrically"}, {"frequency_cm-1": 1376, "symmetry": "B3u (∥ a)", "relative_intensity": 40, "raman_active": false, "kinetic_energy": "N 71%, O 29%", "motion": "stretches N–O antisymmetrically"}, {"frequency_cm-1": 1380, "symmetry": "Ag", "relative_intensity": null, "raman_active": true, "kinetic_energy": "N 71%, O 29%", "motion": "stretches N–O antisymmetrically"}, {"frequency_cm-1": 1388, "symmetry": "B1u (∥ c)", "relative_intensity": 30, "raman_active": false, "kinetic_energy": "N 71%, O 29%", "motion": "stretches N–O antisymmetrically"}, {"frequency_cm-1": 1409, "symmetry": "B2g", "relative_intensity": null, "raman_active": true, "kinetic_energy": "N 71%, O 29%", "motion": "stretches N–O antisymmetrically"}]}}, "structure": {"cell": {"a": 6.734, "b": 5.08, "c": 13.001}, "sites": [["Ag", "4c", 0.1399, 0.25, 0.2486], ["Ag", "4c", 0.2599, 0.25, 0.9733], ["N", "4c", 0.1456, 0.25, 0.6489], ["Br", "4c", 0.3885, 0.25, 0.4105], ["O", "4c", 0.2882, 0.25, 0.7102], ["O", "8d", 0.0719, 0.0363, 0.6178]], "relaxed_in": "r²SCAN", "starting_structure": "a measured one from the Crystallography Open Database"}, "ground_state": {"method": "r²SCAN", "program": "dft", "energy_above_hull_meV_per_atom": 0, "magnetic_order": "none"}, "notes_on_the_results": {"notes": ["No line or strength counts as a value, since the structure is unstable.", "The Born charges, as means over directions and each element's atoms, are 1.32 for Ag, 2.05 for N, −0.99 for Br and −1.23 for O. A line's dipole needn't follow from the mean Born charges, since their principal values run from −0.27 to 3.49 for N and from −2.37 to −0.33 for O.", "An imaginary frequency means that in r²SCAN the crystal would distort along that vibration. Moving the atoms along the vibration at 64i cm⁻¹ would lower the space group to P2_1/c."]}, "run_times": {"this_property": ["r²SCAN DFPT Γ-point phonons, permittivity and Born charges with their ground state (28 atoms, 32 k-points, further k-points of its own for the field's response): 2.0 min on 16 vCPUs (AMD EPYC)."]}}